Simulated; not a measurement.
{"material": "amorphous SiO₂/largely crystalline HfO₂ with an oxide layer of 50% Ca and 50% Sr", "family": "dipole layers between amorphous silica and largely crystalline hafnia", "design": {"dopant": "Sr", "codopant": "Ca", "share": 50}, "added_cations_1e14_per_cm2": {"Ca": 3.63, "Sr": 3.63}, "method": "Learned potentials made this structure. NEP89 quenched the two films, and PET-MAD relaxed them, and then, with every mass set to 25 u, melted the middle of the stack at 5000 K, held it at 3200 K for 4.5 ps, cooled it to 1400 K in 9 ps and then to 100 K, and relaxed it. r²SCAN at 500 eV (PAW, Γ point, dipole correction) then relaxed it for up to 12 steps, towards 0.12 eV/Å. Atoms tagged 0 stayed where the potentials put them, and those tagged 2 moved as one body. The undoped stacks' and crystalline oxides' values were calculated beforehand in the DFT code, with the same PAW files. A threshold shift is the vacuum step of a blank, which is the same stack with a layer of HfO₂, less this stack's.", "check_against_measurements": "This method missed its check: for six elements, differences between mean shifts were 0.32 V off, where 0.25 was allowed and predicting no change gives 0.44. That supports a large change's direction, and not its size. The other quantities are unchecked. No measured shift was compared for Ca. Measured with Sr alone, in other stacks: the most negative of five caps of unknown dose (Kirsch et al., Applied Physics Letters, 2008), whose shifts were 0.25 to 0.6 V in size (Sivasubramani et al., VLSI Symposium 2007).", "limits": "There is no silicon channel, gate metal or fixed charge, and the layer was put at the interface by hand. The potentials have no explicit long-range electrostatics. PET-MAD's energies favour large dipoles more than r²SCAN's do, so it probably exaggerates differences between layers. The slab's free faces can set its gap. The melt's height is fixed by an assumed volume for each oxide, which the added thickness mostly repeats.", "note": "This is one small glass. Its step scatters from glass to glass by 0.6 to 1.2 V, depending on the layer, so only the mean of many is a prediction. A state's shares are as the DFT code divides it among the atoms, and another division would give other shares.", "zero_of_the_shifts": "The blank only adds HfO₂ to HfO₂, which should shift nothing, yet its vacuum step lies 0.26 ± 0.05 V from that of the stack with no layer, for an unknown cause. So the zero of these shifts is unsure by about that much, and those from the blank were mostly more negative than the measured ones.", "threshold_shift_of_all_cells_V": {"mean": -1.178, "standard_error": 0.075, "cells": 127, "mean_from_the_stack_with_no_layer": -0.917}, "r2SCAN": {"vacuum_step_hafnia_less_silica_eV": -0.898, "slab_gap_eV": 3.747, "highest_filled_state_shares": {"O": 0.95, "Si": 0.0, "Hf": 0.03, "Sr": 0.01, "Ca": 0.0}, "lowest_empty_state_shares": {"O": 0.42, "Si": 0.0, "Hf": 0.58, "Sr": 0.0, "Ca": 0.0}, "threshold_shift_V": -0.998, "largest_force_left_eV_per_angstrom": 0.112, "dopants": {"Ca": {"effective_coordination_number": 5.33, "oxygen_bond_angstrom": 2.372, "share_of_its_oxygens_on_Si": 0.52, "share_of_its_oxygens_on_Hf": 0.65}, "Sr": {"effective_coordination_number": 5.06, "oxygen_bond_angstrom": 2.524, "share_of_its_oxygens_on_Si": 0.65, "share_of_its_oxygens_on_Hf": 0.47}}, "Si_O_Si_bridges": 41, "oxygens_on_one_Si": 14, "O_O_bonds": 0}, "structure_from_the_learned_potentials": {"cell_angstrom": [10.5, 10.5, 29.0], "elements": "O O O O Si Si O Si Si Si Si O O Si O O O O Si O O O Si O O O Si Si O Si Si Si Si O O O O Si O O O Si O Si O O O O Si O O O O O O Si Si O Si O O O O O Si O O O O Si O O Hf O O O O O O O O O O O O O O Hf O Hf O Hf O O Hf O O O O O Hf Hf O Hf O O O O O Hf O Hf Hf Hf O Hf O Hf O Hf O O O O O O Hf Hf Hf O Hf O O O Hf Hf Hf O O O O Hf Hf O Sr Sr Sr O O O O Ca O Sr Ca O O O Ca Ca", "tags": "1110011010111111010010010010010001010111011110111000001101001110101001011121111211222112221122121211212122222221122212121212111222121121211211121111111111111111", "positions_angstrom": [[2.93, 5.782, 13.094], [7.488, 6.981, 13.666], [0.634, 6.944, 13.262], [1.158, 9.436, 7.322], [10.282, 9.322, 8.128], [7.022, 5.467, 13.685], [2.645, 0.448, 10.447], [3.871, 9.848, 6.636], [1.338, 5.532, 12.792], [7.702, 5.45, 6.588], [3.966, 0.116, 9.569], [4.429, 6.625, 11.018], [0.721, 4.426, 13.74], [1.955, 9.638, 15.791], [4.654, 7.841, 13.242], [7.815, 4.444, 12.682], [6.388, 6.367, 6.388], [0.247, 1.053, 11.397], [8.786, 3.986, 8.981], [4.925, 8.612, 6.466], [10.254, 4.526, 9.26], [4.45, 1.598, 8.958], [5.206, 7.167, 7.149], [8.299, 10.5, 11.11], [5.641, 7.363, 8.714], [8.546, 9.056, 5.548], [4.342, 6.374, 12.626], [4.771, 2.083, 7.444], [7.656, 3.997, 5.853], [1.246, 4.408, 9.865], [1.164, 9.407, 5.71], [3.706, 4.853, 8.044], [9.131, 0.048, 5.951], [4.884, 4.856, 9.136], [3.899, 6.18, 7.109], [8.095, 3.373, 10.278], [9.299, 10.493, 7.581], [7.031, 4.113, 11.309], [6.992, 1.93, 14.637], [7.096, 4.846, 15.18], [9.624, 7.906, 7.668], [9.864, 10.204, 11.102], [2.315, 9.014, 12.763], [7.716, 0.79, 15.578], [5.246, 10.104, 10.347], [0.422, 7.996, 5.302], [1.656, 2.882, 10.154], [6.773, 5.607, 10.639], [5.474, 6.184, 9.86], [3.931, 3.467, 7.213], [6.352, 2.299, 7.312], [4.395, 0.877, 6.401], [0.125, 0.099, 5.245], [2.744, 9.601, 5.451], [10.178, 9.221, 12.39], [1.788, 1.612, 11.177], [9.46, 7.758, 6.032], [2.014, 9.026, 17.263], [7.792, 2.586, 6.659], [8.871, 6.288, 5.812], [5.913, 2.991, 11.404], [9.352, 1.153, 15.612], [5.44, 5.313, 13.164], [8.246, 1.367, 5.669], [3.758, 9.191, 13.528], [8.867, 2.793, 7.87], [1.234, 5.321, 11.193], [2.251, 5.004, 8.743], [7.91, 5.144, 8.193], [0.841, 8.549, 13.289], [3.472, 9.816, 8.224], [10.4, 9.479, 9.726], [10.098, 2.103, 17.294], [7.12, 7.982, 18.377], [1.43, 9.536, 23.753], [5.955, 4.316, 17.908], [9.181, 6.42, 17.672], [0.298, 5.968, 19.54], [5.416, 5.971, 19.717], [6.672, 6.038, 23.755], [0.201, 3.426, 18.923], [2.255, 6.296, 17.536], [1.744, 7.786, 21.936], [9.487, 9.541, 23.703], [9.484, 6.046, 23.71], [3.376, 9.084, 15.124], [1.062, 3.081, 16.207], [5.525, 0.789, 23.324], [4.274, 4.296, 21.743], [8.116, 6.042, 22.233], [2.554, 9.773, 20.066], [4.318, 5.877, 17.889], [4.274, 0.789, 21.738], [7.0, 4.291, 21.94], [5.865, 7.996, 19.889], [6.999, 0.79, 21.939], [2.787, 6.055, 20.129], [4.23, 6.048, 23.701], [8.07, 6.047, 20.153], [0.743, 8.986, 14.865], [5.528, 4.29, 23.327], [3.951, 0.832, 19.552], [6.998, 7.79, 21.942], [6.06, 4.032, 19.922], [1.748, 0.789, 21.936], [9.527, 0.79, 21.749], [9.486, 2.54, 23.704], [6.673, 9.54, 23.755], [1.745, 4.292, 21.93], [2.862, 9.538, 22.219], [4.231, 9.541, 23.692], [0.632, 0.31, 19.727], [2.912, 2.264, 16.777], [0.282, 0.788, 23.33], [9.526, 4.292, 21.75], [5.524, 7.789, 23.328], [1.456, 1.223, 18.198], [0.282, 4.289, 23.331], [8.027, 9.296, 20.219], [0.28, 7.787, 23.334], [5.12, 6.854, 16.471], [1.429, 6.035, 23.754], [9.494, 0.831, 18.755], [1.429, 2.542, 23.747], [3.152, 3.926, 18.053], [2.624, 2.478, 20.203], [9.164, 4.709, 18.956], [2.865, 6.04, 22.222], [8.114, 9.54, 22.232], [4.232, 2.541, 23.692], [1.861, 4.348, 19.56], [6.673, 2.54, 23.751], [7.904, 3.175, 19.906], [4.545, 2.952, 15.771], [8.117, 2.54, 22.23], [2.007, 7.707, 18.936], [2.864, 2.541, 22.217], [7.327, 9.761, 15.27], [5.374, 2.231, 19.773], [9.527, 7.787, 21.749], [0.241, 8.853, 19.303], [9.034, 7.697, 19.367], [6.529, 3.238, 16.275], [4.274, 7.788, 21.74], [0.498, 5.489, 15.995], [6.881, 9.193, 12.765], [7.47, 7.28, 16.11], [8.767, 3.648, 17.198], [2.008, 0.744, 15.534], [4.719, 10.402, 13.255], [7.141, 1.36, 17.046], [7.286, 0.817, 19.287], [2.333, 2.053, 12.604], [4.692, 2.286, 13.346], [0.595, 2.16, 14.078], [4.089, 7.837, 18.733], [5.393, 9.926, 19.568], [4.051, 0.809, 17.579], [4.771, 9.134, 16.979], [6.727, 1.27, 10.093]]}, "structure_after_r2SCAN": {"cell_angstrom": [10.5, 10.5, 29.0], "elements": "O O O O Si Si O Si Si Si Si O O Si O O O O Si O O O Si O O O Si Si O Si Si Si Si O O O O Si O O O Si O Si O O O O Si O O O O O O Si Si O Si O O O O O Si O O O O Si O O Hf O O O O O O O O O O O O O O Hf O Hf O Hf O O Hf O O O O O Hf Hf O Hf O O O O O Hf O Hf Hf Hf O Hf O Hf O Hf O O O O O O Hf Hf Hf O Hf O O O Hf Hf Hf O O O O Hf Hf O Sr Sr Sr O O O O Ca O Sr Ca O O O Ca Ca", "tags": "1110011010111111010010010010010001010111011110111000001101001110101001011121111211222112221122121211212122222221122212121212111222121121211211121111111111111111", "positions_angstrom": [[2.941, 5.834, 13.073], [7.487, 7.133, 13.686], [0.681, 7.072, 13.276], [1.158, 9.436, 7.322], [10.282, 9.322, 8.128], [7.019, 5.616, 13.699], [2.613, 0.497, 10.433], [3.871, 9.848, 6.636], [1.34, 5.637, 12.793], [7.702, 5.45, 6.588], [3.936, 0.126, 9.576], [4.444, 6.744, 11.038], [0.69, 4.563, 13.752], [1.844, 9.905, 15.777], [4.578, 7.962, 13.318], [7.823, 4.579, 12.71], [6.388, 6.367, 6.388], [0.19, 1.1, 11.32], [8.786, 3.986, 8.981], [4.925, 8.612, 6.466], [10.247, 4.534, 9.275], [4.45, 1.598, 8.958], [5.206, 7.167, 7.149], [8.257, 10.542, 11.087], [5.641, 7.363, 8.714], [8.546, 9.056, 5.548], [4.33, 6.505, 12.647], [4.771, 2.083, 7.444], [7.656, 3.997, 5.853], [1.24, 4.451, 9.88], [1.164, 9.407, 5.71], [3.706, 4.853, 8.044], [9.131, 0.048, 5.951], [4.854, 4.891, 9.172], [3.899, 6.18, 7.109], [8.073, 3.42, 10.294], [9.299, 10.493, 7.581], [7.036, 4.183, 11.348], [6.788, 2.166, 14.697], [7.022, 5.045, 15.213], [9.624, 7.906, 7.668], [9.821, 10.242, 11.07], [2.296, 9.157, 12.753], [7.518, 1.042, 15.648], [5.211, 10.118, 10.361], [0.422, 7.996, 5.302], [1.662, 2.932, 10.174], [6.763, 5.654, 10.645], [5.457, 6.222, 9.884], [3.931, 3.467, 7.213], [6.352, 2.299, 7.312], [4.395, 0.877, 6.401], [0.125, 0.099, 5.245], [2.744, 9.601, 5.451], [10.14, 9.278, 12.362], [1.739, 1.645, 11.176], [9.46, 7.758, 6.032], [1.818, 9.33, 17.261], [7.792, 2.586, 6.659], [8.871, 6.288, 5.812], [5.918, 3.061, 11.48], [9.151, 1.4, 15.684], [5.452, 5.464, 13.165], [8.246, 1.367, 5.669], [3.718, 9.352, 13.55], [8.867, 2.793, 7.87], [1.228, 5.388, 11.195], [2.251, 5.004, 8.743], [7.91, 5.144, 8.193], [0.828, 8.683, 13.273], [3.472, 9.816, 8.224], [10.374, 9.479, 9.725], [9.887, 2.401, 17.347], [6.86, 8.314, 18.393], [1.164, 9.881, 23.79], [5.729, 4.616, 17.932], [8.954, 6.731, 17.708], [0.039, 6.276, 19.59], [5.178, 6.293, 19.745], [6.406, 6.383, 23.792], [-0.027, 3.742, 18.967], [2.012, 6.603, 17.568], [1.478, 8.131, 21.973], [9.221, 9.886, 23.74], [9.218, 6.39, 23.747], [3.297, 9.376, 15.146], [0.852, 3.339, 16.226], [5.259, 1.133, 23.361], [4.008, 4.64, 21.78], [7.85, 6.386, 22.27], [2.311, 10.104, 20.104], [4.08, 6.191, 17.909], [4.008, 1.133, 21.775], [6.734, 4.635, 21.977], [5.622, 8.311, 19.925], [6.733, 1.134, 21.976], [2.535, 6.394, 20.158], [3.964, 6.393, 23.738], [7.826, 6.392, 20.184], [0.684, 9.203, 14.818], [5.262, 4.635, 23.364], [3.723, 1.157, 19.596], [6.732, 8.135, 21.979], [5.817, 4.36, 19.955], [1.481, 1.133, 21.972], [9.26, 1.134, 21.786], [9.22, 2.884, 23.741], [6.407, 9.885, 23.792], [1.479, 4.637, 21.967], [2.596, 9.882, 22.256], [3.965, 9.886, 23.73], [0.402, 0.643, 19.767], [2.713, 2.574, 16.811], [0.016, 1.133, 23.367], [9.26, 4.637, 21.787], [5.258, 8.134, 23.365], [1.232, 1.531, 18.233], [0.016, 4.634, 23.368], [7.783, 9.617, 20.252], [0.014, 8.132, 23.371], [4.89, 7.133, 16.488], [1.162, 6.379, 23.791], [9.264, 1.148, 18.81], [1.163, 2.886, 23.784], [2.923, 4.236, 18.081], [2.372, 2.806, 20.239], [8.94, 5.035, 19.001], [2.599, 6.384, 22.259], [7.848, 9.885, 22.269], [3.966, 2.885, 23.729], [1.623, 4.679, 19.597], [6.407, 2.884, 23.788], [7.661, 3.509, 19.957], [4.352, 3.238, 15.798], [7.85, 2.884, 22.267], [1.792, 8.054, 18.938], [2.598, 2.886, 22.254], [7.13, 10.004, 15.362], [5.144, 2.556, 19.826], [9.261, 8.131, 21.786], [0.012, 9.18, 19.311], [8.799, 8.033, 19.389], [6.335, 3.504, 16.328], [4.008, 8.133, 21.777], [0.298, 5.736, 15.991], [6.873, 9.352, 12.853], [7.244, 7.492, 16.152], [8.551, 3.934, 17.254], [1.863, 1.011, 15.542], [4.699, 10.537, 13.224], [6.916, 1.625, 17.101], [7.058, 1.145, 19.359], [2.228, 2.079, 12.625], [4.562, 2.436, 13.395], [0.489, 2.331, 14.114], [3.87, 8.16, 18.737], [5.153, 10.249, 19.604], [3.832, 1.126, 17.624], [4.688, 9.489, 17.048], [6.662, 1.317, 10.156]]}, "run_times": ["melt and quench of 2 cells with the learned potential PET-MAD, 64 runs (160 atoms): 1,929 to 5,325 s each on 4 vCPUs (AMD EPYC, Intel Xeon).", "r²SCAN relaxation, 127 runs (160 atoms): 106 to 887 s each on 16 vCPUs (AMD EPYC, Intel Xeon).", "HSE06 single point, 4 runs (160 atoms): 398 to 723 s each on 16 vCPUs (AMD EPYC, Intel Xeon)."]}